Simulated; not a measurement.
{"formula": "RaAl2Sb2O7", "space_group": "R32", "property": "spin–orbit splittings at the band edges", "method": {"name": "r²SCAN with spin–orbit coupling", "program": "dft", "known_error": "In our tests on 11 semiconductors with no atom heavier than tellurium, r²SCAN's split-off energies were typically 5% under the measured ones (in Carrier and Wei, arXiv:cond-mat/0403409), while its gaps are usually too narrow, and its spin splittings have had only one test against measurement (Sakano et al., arXiv:1205.3005)."}, "notes": ["The bands, and so the gap, were made self-consistent with spin–orbit coupling, with no atom moved.", "Coordinates of k are in the reciprocal axes of the conventional cell.", "The remaining notes are on the crystal's structure and ground state.", "Nearly all the compounds of Ra from which the hull is built are copies of like elements' compounds, so a missing competing phase is likelier than usual.", "The gap in r²SCAN is typically 20 to 30% too narrow, by our tests."], "values": {"r²SCAN_gap_without_the_coupling_eV": 3.85, "r²SCAN_gap_with_the_coupling_eV": 3.83, "valence_top_at": "near k = (0.01, 0.01, 0)", "conduction_bottom_at": "near k = (0.33, 0.35, 0.22)", "valence_spin_splitting_meV": 3, "valence_spin_splitting_coefficient_α_eV_Å": 0.06, "conduction_spin_splitting_meV": 8}, "structure": {"cell": {"a": 5.509, "c": 24.323}, "sites": [["Ra", "3a", 0, 0, 0], ["Al", "6c", 0, 0, 0.4296], ["Sb", "6c", 0, 0, 0.2202], ["O", "3b", 0, 0, 0.5], ["O", "18f", 0.0001, 0.5769, 0.9301]], "relaxed_in": "r²SCAN", "starting_structure": "a guess, made by putting other elements into another crystal's structure, with its cell estimated from like compounds, by learned potentials and a fit to DFT's volumes"}, "ground_state": {"method": "r²SCAN", "program": "dft", "energy_above_hull_meV_per_atom": 0, "magnetic_order": "none"}, "notes_on_the_results": {"notes": ["Without the coupling, neither edge is a threefold level that lies clear of the other bands, so no split-off energy is given.", "Spins at the valence edge: the band's two branches lie 2.9 meV apart. The edge lies 0.024 Å⁻¹ from Γ, where time reversal makes them meet, and under 1 meV higher than the band there. Near Γ they part by 2αk, with a linear coefficient α of 0.06 eV Å across [0 0 1] and next to nothing along it. The spins point towards the point or away from it, in a radial pattern, one way where k lies along [0 0 1] and the other way where it lies across that. Their component along any one axis makes up at most 50% of their squared length, with each direction of k weighted by its splitting squared. Rashba's pattern makes up 0% of the spins' squared length, with the same weights.", "Spins at the conduction edge: the band's two branches lie 8.4 meV apart. The edge is a valley away from the k-points at which time reversal makes them meet, so it has no linear coefficient."]}, "run_times": {"this_property": ["r²SCAN+SOC single point with band energies (12 atoms, 49 k-points, with a search for the band edges over many further k-points): 1.9 min on 16 vCPUs (Intel Xeon)."]}}